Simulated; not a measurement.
{"formula": "Mn9TiO20", "space_group": "C2/m", "property": "relaxed structure and formation energy", "method": {"name": "r²SCAN+U (U = 1.7 eV on Mn and 1.4 eV on Ti)", "program": "dft", "known_error": "On oxides and halides with a U in our tests, it missed measured formation enthalpies by 0.03 eV per atom and volumes by 1% on average. Its competing phases and elements may have used any of our builds. Put on one zero, their energies agreed within 0.13 meV per atom in nine of ten, but about one magnetic run in fifty ended in another state."}, "notes": ["A learned potential took the relaxation's first steps, and DFT finished it. No distortion of lower symmetry was looked for, except any that an order of spins or orbitals brings, so the crystal may be unstable against one.", "The hull is built from a list of measured and predicted phases of these elements, in the same method. Most of those were relaxed by a learned potential and then loosely by DFT, which in a few left the potential's cell as it was.", "The energies of the metals with a U, and of O₂, F₂ and Cl₂, each have a shift that is fitted to measured formation enthalpies.", "A label such as Mn1 counts that element's sites, in the structure's order.", "The formation energy is relative to Mn's fitted energy, Ti's fitted energy and O₂'s fitted energy.", "In our tests on oxides, the gap in r²SCAN with a U missed measured ones by 0.5 eV on average, and was about as often too wide as too narrow.", "r²SCAN+U can choose the wrong magnetic order, or give one to a crystal that really has none."], "caution": "Some of these results are doubtful; see the notes after them.", "structure": {"cell": {"a": 9.937, "b": 5.705, "c": 23.664, "beta": 97.82}, "sites": [["Mn", "4e", 0.25, 0.25, 0], ["Mn", "4i", 0.2041, 0, 0.1], ["Mn", "4i", 0.1993, 0, 0.6022], ["Mn", "4i", 0.4033, 0, 0.1993], ["Mn", "4i", 0.398, 0, 0.7014], ["Mn", "8j", 0.0505, 0.2498, 0.3978], ["Mn", "8j", 0.1535, 0.2502, 0.1993], ["Ti", "2a", 0, 0, 0], ["Ti", "2c", 0, 0, 0.5], ["O", "4i", 0.0462, 0, 0.6431], ["O", "4i", 0.0748, 0, 0.1525], ["O", "4i", 0.1309, 0, 0.4444], ["O", "4i", 0.1565, 0, 0.9583], ["O", "4i", 0.2503, 0, 0.2403], ["O", "4i", 0.2678, 0, 0.7538], ["O", "4i", 0.3312, 0, 0.0463], ["O", "4i", 0.3526, 0, 0.5611], ["O", "4i", 0.4435, 0, 0.8417], ["O", "4i", 0.4721, 0, 0.3509], ["O", "8j", 0.012, 0.2786, 0.246], ["O", "8j", 0.0921, 0.224, 0.5558], ["O", "8j", 0.1131, 0.2239, 0.0484], ["O", "8j", 0.1921, 0.2789, 0.3511], ["O", "8j", 0.2048, 0.2791, 0.8474]], "relaxed_in": "r²SCAN+U (U = 1.7 eV on Mn and 1.4 eV on Ti)", "before_relaxation": {"source": "a calculated one from the Materials Project", "space_group": "C2/m", "cell": {"a": 10.098, "b": 5.807, "c": 24.046, "beta": 97.91}, "sites": [["Mn", "4e", 0.25, 0.25, 0], ["Mn", "4i", 0.2016, 0, 0.1], ["Mn", "4i", 0.203, 0, 0.6001], ["Mn", "4i", 0.3989, 0, 0.2006], ["Mn", "4i", 0.4027, 0, 0.6997], ["Mn", "8j", 0.0469, 0.249, 0.4], ["Mn", "8j", 0.1488, 0.246, 0.2009], ["Ti", "2a", 0, 0, 0], ["Ti", "2c", 0, 0, 0.5], ["O", "4i", 0.05, 0, 0.6411], ["O", "4i", 0.0708, 0, 0.1535], ["O", "4i", 0.1324, 0, 0.445], ["O", "4i", 0.1552, 0, 0.958], ["O", "4i", 0.2461, 0, 0.2419], ["O", "4i", 0.2724, 0, 0.7521], ["O", "4i", 0.3296, 0, 0.0464], ["O", "4i", 0.3561, 0, 0.559], ["O", "4i", 0.4477, 0, 0.8403], ["O", "4i", 0.4677, 0, 0.353], ["O", "8j", 0.0071, 0.2758, 0.2477], ["O", "8j", 0.0952, 0.2247, 0.5538], ["O", "8j", 0.1116, 0.2224, 0.0478], ["O", "8j", 0.1882, 0.2777, 0.3532], ["O", "8j", 0.2097, 0.2817, 0.846]]}}, "values": {"formation_energy_eV_per_atom": -1.894, "energy_above_hull_meV_per_atom": 88, "band_gap_eV": 2.18, "density_g_per_cm3": 4.31, "volume_Å3_per_atom": 11.07, "magnetic_order": "ferromagnetic", "kind_of_order_is_decided_in_this_method": false, "net_moment_μB_per_formula_unit": 27.0, "dimensions_of_bonding": 3, "is_polar": false, "nearest_neighbours_Å": {"Mn–O": 1.9, "Ti–O": 1.95}, "neighbours": {"Mn1, Mn2, Mn3, Mn4, Mn5, Mn6 and Mn7": "6 O at 1.90 to 1.91 Å [MnO₆ octahedron, angles 82 to 98°]", "Ti1 and Ti2": "6 O at 1.95 to 1.97 Å [TiO₆ octahedron, angles 81 to 99°]", "O1, O2, O5, O6, O7, O8, O9, O10, O11, O14 and O15": "3 Mn at 1.90 to 1.91 Å", "O3, O4, O12 and O13": "2 Mn at 1.90 to 1.91 Å and 1 Ti at 1.95 to 1.97 Å"}, "shortest_distances_of_other_pairs_Å": {"Mn–Mn": 2.85, "Mn–Ti": 2.86}, "lowest_mixture_of_other_formulas": [{"formula": "MnO2", "space_group": "P4_2/mnm", "share_of_atoms": 0.9, "formation_energy_eV_per_atom": -1.836, "structure_is_from": "the Materials Project"}, {"formula": "TiO2", "space_group": "I4_1/amd", "share_of_atoms": 0.1, "formation_energy_eV_per_atom": -3.301, "structure_is_from": "the Materials Project"}], "energy_above_that_mixture_meV_per_atom": 88}, "notes_on_the_results": {"notes": ["Another state ties with parallel spins, which are shown by convention.", "Through its 6 O, each Mn shares edges with 4 to 6 Mn and 0 to 2 Ti. Through its 6 O, each Ti shares edges with 6 Mn.", "The TiO₂ in the mixture lies 8 meV per atom below its usual form, which is in space group P4_2/mnm (COD 9001681).", "No other structure of this formula was found to lie lower.", "The magnetic order is undecided, since the lowest states are too close to rank with confidence.", "Occupations of the d shells' natural orbitals, out of 1 for each spin, with U = 1.7 eV on Mn and 1.4 eV on Ti: Mn1, majority 0.99 × 3, 0.51, 0.49 and minority 0.33 × 2, 0.14, 0.11, 0.10; Mn2, majority 0.99 × 3, 0.52, 0.50 and minority 0.32 × 2, 0.13, 0.10 × 2; Mn3, majority 0.99 × 3, 0.52, 0.51 and minority 0.32 × 2, 0.13, 0.10 × 2; Mn4, majority 0.99 × 3, 0.52 × 2 and minority 0.32 × 2, 0.13, 0.10 × 2. Other sites are left out.", "Whether the band gap is direct is left open, since the calculated cell is nearly 5 copies of a smaller one, whose bands it folds together."]}, "run_times": {"relaxation_and_ground_state": ["The learned potential PET-OMat, first guess at the structure, which DFT may not use (60 atoms): 21 s on 4 vCPUs (AMD EPYC).", "r²SCAN+U single point, 75 runs: from 10 s (60 atoms, 12 k-points, spin-polarised, light settings) to 5.0 min (120 atoms, 49 k-points, spin-polarised) on 16 vCPUs, summing to 63 min.", "r²SCAN+U relaxation, 2 runs (60 atoms, spin-polarised): 22 s (16 k-points, 5 steps) and 2.0 min (98 k-points, 4 steps) on 16 vCPUs.", "r²SCAN+U single point with band energies, 3 runs (60 atoms, 98 k-points, spin-polarised): from 45 s (bands at 10 k-points) to 4.6 min (bands at 48 k-points) on 16 vCPUs, summing to 6.3 min.", "Together these used 19 vCPU-hours."]}}